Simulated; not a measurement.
{"material": "amorphous Ge₃₅Sb₂₄Te₂₉S₁₂", "nominal_atomic_percent": {"Ge": 35.0, "S": 12.0, "Sb": 24.0, "Te": 29.0}, "how_its_cells_were_made": "A learned potential (a NEP) cooled 6 melts of about 100 atoms (starting temperature 1200 K) at 0.7 K/ps, under 0.3 GPa, and another, PET-MAD, annealed them. VASP, in r²SCAN+rVV10 without spin, then relaxed each glass's atoms and volume at 0 K. The melts were cooled under a load, which was chosen to bring six trial glasses near their measured densities. So fast a quench leaves more disorder than a real glass has, and the composition may really crystallise or unmix.", "cell": "Number 6 of 6. One cell's values scatter about the glass's.", "atoms_in_the_cell": {"Ge": 35, "S": 12, "Sb": 24, "Te": 29}, "structure": {"method": "A learned potential's quench, last relaxed in r²SCAN+rVV10 by our DFT code.", "cubic_cell_side_angstrom": 14.357, "positions_angstrom": {"Ge": [[12.48, 1.3, 2.04], [6.18, 6.76, 3.91], [1.36, 1.03, 4.64], [11.98, 11.18, 7.4], [13.43, 6.55, 2.79], [0.71, 3.42, 4.82], [4.93, 11.23, 5.94], [11.8, 0.57, 12.47], [1.57, 6.89, 3.22], [12.21, 10.1, 11.85], [5.4, 1.63, 2.23], [13.84, 8.68, 5.68], [11.52, 5.19, 5.89], [1.76, 10.07, 7.84], [3.39, 9.23, 6.2], [0.92, 13.34, 8.84], [12.9, 1.11, 7.09], [7.34, 10.65, 5.1], [12.76, 5.5, 12.01], [9.83, 1.33, 4.97], [10.96, 0.04, 8.36], [7.03, 4.93, 7.12], [13.22, 3.47, 6.51], [11.85, 4.1, 10.14], [1.62, 9.02, 4.44], [1.19, 10.21, 0.44], [6.56, 4.88, 10.18], [9.44, 4.79, 9.65], [8.49, 12.48, 6.43], [0.54, 2.61, 10.84], [5.88, 11.02, 8.28], [12.84, 13.55, 0.1], [4.37, 12.19, 9.87], [8.81, 3.46, 3.99], [10.48, 11.82, 12.61]], "S": [[13.4, 6.46, 5.23], [10.71, 12.98, 6.32], [10.8, 12.52, 0.41], [10.32, 0.42, 2.79], [6.92, 4.43, 4.75], [10.38, 5.16, 3.89], [4.88, 1.84, 14.31], [9.88, 13.88, 11.73], [0.63, 1.11, 7.98], [14.1, 8.9, 7.91], [3.98, 14.27, 9.01], [12.5, 1.82, 10.6]], "Sb": [[3.44, 7.23, 1.32], [2.73, 5.16, 4.9], [6.68, 9.62, 1.12], [7.03, 1.36, 8.58], [2.84, 3.28, 0.29], [2.22, 10.65, 10.42], [3.31, 13.55, 5.6], [4.1, 13.14, 14.22], [8.16, 12.21, 9.05], [9.95, 8.2, 3.37], [0.6, 11.1, 3.06], [4.84, 7.08, 6.98], [4.23, 1.18, 11.19], [3.86, 8.27, 10.81], [4.33, 4.68, 2.51], [6.19, 8.54, 9.11], [0.9, 12.12, 6.35], [2.7, 6.51, 8.79], [8.98, 0.71, 0.65], [11.85, 9.02, 0.09], [0.12, 7.77, 14.29], [3.86, 4.21, 10.22], [9.16, 7.64, 11.42], [3.05, 12.56, 2.87]], "Te": [[6.29, 13.34, 1.75], [3.68, 5.35, 12.94], [13.27, 0.02, 4.63], [1.68, 0.44, 12.17], [10.51, 6.59, 7.84], [7.76, 3.16, 1.55], [8.76, 10.83, 2.79], [9.13, 3.06, 7.61], [8.34, 10.14, 12.62], [14.15, 11.68, 12.99], [5.88, 13.05, 11.94], [6.82, 6.4, 12.4], [13.85, 3.89, 2.56], [12.73, 12.78, 9.61], [7.64, 6.95, 1.56], [14.24, 3.82, 13.29], [4.66, 9.17, 3.09], [7.38, 0.25, 5.3], [1.79, 0.65, 2.06], [14.32, 7.53, 11.45], [13.99, 4.72, 8.67], [7.45, 2.52, 11.16], [11.85, 10.06, 4.69], [5.03, 3.05, 7.46], [8.07, 8.15, 5.62], [9.89, 10.04, 8.73], [3.67, 10.36, 13.7], [10.8, 6.49, 13.61], [10.97, 2.52, 14.05]]}}, "density": {"method": "The volume that VASP's r²SCAN+rVV10 gave after the learned potential's quench.", "known_error": "It was about 4% under the measured density in 32 chalcogenide glasses and films.", "g_per_cm3": 5.36}, "thermal_conductivity": {"method": "Calculated by the harmonic theory of Allen and Feldman, in r²SCAN+rVV10 without spin, by our plane-wave PAW DFT code. That relaxed the cell's atoms again at its volume, to 0.003 eV/Å, and found its force constants by perturbation theory, at 300 eV and Γ. They were interpolated to 4×4×4 wavevectors, with the long-ranged forces of the Born charges. A mode's diffusivity sums its couplings to the others by the heat flux, and we gave that sum's delta function a Gaussian's standard deviation of 0.39 meV, which is four spacings of the lower half of the modes. The modes have Bose–Einstein statistics, and the structure is frozen at every temperature. Anharmonicity, the long free paths of sound waves, any electrons' heat and a film's interfaces are left out.", "known_error": "It usually reads low, and it failed its check on changes. For about 35 chalcogenide glasses and films at room temperature, it gave a median of about 0.75 of the measured value, and 0.6 to 1.15 for eight in ten. Most bulk selenides read about 0.7, as did Ge₂Sb₂Te₅, the best-measured film, while one laboratory's films and two Te-rich glasses mostly read high. It followed the changes among bulk Ge–Ga–Se glasses, but among like tellurides it did worse than assuming none. Other temperatures are unchecked, and many such glasses soften or crystallise below 600 K.", "at_300_k_w_per_m_k": 0.166, "along_x_y_and_z_at_300_k_w_per_m_k": [0.165, 0.181, 0.153], "by_temperature_w_per_m_k": {"100 K": 0.152, "150 K": 0.16, "200 K": 0.164, "250 K": 0.165, "300 K": 0.166, "400 K": 0.167, "500 K": 0.168, "600 K": 0.168}}, "dielectric_response": {"method": "Perturbation theory in r²SCAN+rVV10 by our DFT code, on one shifted k-point, with the ions' part from the harmonic modes at Γ. One soft mode can dominate that part in a cell.", "known_error": "These weren't checked against measurements, and defect levels in a quenched cell's gap can inflate them. In 99 chalcogenide cells the electronic constant was a median 6% above that of a method in VASP, and the static one 9%. In this cell, the program warned that the k-points may be too few for this response.", "electronic_dielectric_constant": 21.1, "static_dielectric_constant": 39.3, "mean_born_charges_e": {"Ge": 1.78, "S": -2.7, "Sb": 1.48, "Te": -2.26}}, "run_times": ["r²SCAN+rVV10 relaxation, perturbation theory with a field and Allen–Feldman sums in our DFT code (100 atoms): 917 s on 16 vCPUs (AMD EPYC)."]}